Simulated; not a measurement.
{"material": "amorphous SiO₂/largely crystalline HfO₂ with an oxide layer of 75% Ce and 25% Lu", "family": "dipole layers between amorphous silica and largely crystalline hafnia", "design": {"dopant": "Lu", "codopant": "Ce", "share": 75}, "added_cations_1e14_per_cm2": {"Ce": 5.44, "Lu": 1.81}, "method": "Learned potentials made this structure. NEP89 quenched the two films, and PET-MAD relaxed them, and then, with every mass set to 25 u, melted the middle of the stack at 5000 K, held it at 3200 K for 4.5 ps, cooled it to 1400 K in 9 ps and then to 100 K, and relaxed it. r²SCAN at 500 eV (PAW, Γ point, dipole correction) then relaxed it for up to 12 steps, towards 0.12 eV/Å. Atoms tagged 0 stayed where the potentials put them, and those tagged 2 moved as one body. The undoped stacks' and crystalline oxides' values were calculated beforehand in the DFT code, with the same PAW files. A threshold shift is the vacuum step of a blank, which is the same stack with a layer of HfO₂, less this stack's.", "check_against_measurements": "This method missed its check: for six elements, differences between mean shifts were 0.32 V off, where 0.25 was allowed and predicting no change gives 0.44. That supports a large change's direction, and not its size. The other quantities are unchecked. No measured shift was compared for Ce. No measured shift was compared for Lu.", "limits": "There is no silicon channel, gate metal or fixed charge, and the layer was put at the interface by hand. The potentials have no explicit long-range electrostatics. PET-MAD's energies favour large dipoles more than r²SCAN's do, so it probably exaggerates differences between layers. The slab's free faces can set its gap. The melt's height is fixed by an assumed volume for each oxide, which the added thickness mostly repeats.", "note": "This is one small glass. Its step scatters from glass to glass by 0.6 to 1.2 V, depending on the layer, so only the mean of many is a prediction. A state's shares are as the DFT code divides it among the atoms, and another division would give other shares.", "zero_of_the_shifts": "The blank only adds HfO₂ to HfO₂, which should shift nothing, yet its vacuum step lies 0.26 ± 0.05 V from that of the stack with no layer, for an unknown cause. So the zero of these shifts is unsure by about that much, and those from the blank were mostly more negative than the measured ones.", "threshold_shift_of_all_cells_V": {"mean": -0.427, "standard_error": 0.062, "cells": 127, "mean_from_the_stack_with_no_layer": -0.159}, "r2SCAN": {"vacuum_step_hafnia_less_silica_eV": -0.912, "slab_gap_eV": 0.926, "highest_filled_state_shares": {"O": 0.95, "Si": 0.0, "Hf": 0.04, "Ce": 0.0, "Lu": 0.0}, "lowest_empty_state_shares": {"O": 0.04, "Si": 0.0, "Hf": 0.0, "Ce": 0.96, "Lu": 0.0}, "threshold_shift_V": -0.094, "largest_force_left_eV_per_angstrom": 0.114, "dopants": {"Ce": {"effective_coordination_number": 4.88, "oxygen_bond_angstrom": 2.212, "share_of_its_oxygens_on_Si": 0.35, "share_of_its_oxygens_on_Hf": 0.48}, "Lu": {"effective_coordination_number": 6.13, "oxygen_bond_angstrom": 2.239, "share_of_its_oxygens_on_Si": 0.08, "share_of_its_oxygens_on_Hf": 0.77}}, "Si_O_Si_bridges": 43, "oxygens_on_one_Si": 10, "O_O_bonds": 0}, "structure_from_the_learned_potentials": {"cell_angstrom": [10.5, 10.5, 29.0], "elements": "O Si O Si O O O O O O Si O Si O O O O Si O Si O O O Si O O Si O O O O Si Si Si O O Si O Si O O O O O O O Si Si Si O Si O Si Si O Si O O O O Si O Si Si O O O O O O Si O O Hf O O Hf Hf Hf Hf O Hf O O Hf O Hf Hf Hf Hf O Hf O O O Hf O O Hf Hf O O O O O O O O O O O Hf Hf O O O O O Hf O Hf Hf O Hf Hf O O O Hf O O O O O O O Hf O O O O O O O Ce O Lu O O O Ce O O O O Ce Ce Lu O O O Ce O O O O Ce", "tags": "01110011101001001010010001100110000011100011000111010000011110111111101121121222211212222111122112211222212212121121222121121112222112111112121111111111111111111111111", "positions_angstrom": [[3.092, 1.121, 7.394], [0.514, 9.352, 10.17], [5.352, 6.316, 9.502], [6.307, 7.391, 10.295], [2.183, 6.984, 5.602], [3.866, 6.94, 7.643], [1.93, 2.287, 9.309], [10.037, 8.45, 9.248], [1.159, 1.487, 11.599], [9.058, 6.115, 8.312], [5.394, 8.24, 13.245], [5.565, 9.463, 7.235], [1.804, 0.98, 8.359], [5.059, 6.83, 14.051], [3.583, 2.873, 5.58], [0.832, 9.074, 6.241], [9.247, 1.874, 10.057], [8.568, 6.41, 6.801], [2.227, 3.77, 11.546], [7.041, 9.083, 7.797], [3.903, 4.361, 7.876], [10.027, 10.181, 11.16], [1.005, 6.893, 7.914], [4.42, 4.039, 6.362], [9.868, 6.897, 5.912], [7.661, 6.709, 10.856], [7.054, 9.686, 15.313], [9.535, 0.22, 5.233], [8.294, 2.97, 7.862], [8.484, 10.376, 15.416], [5.538, 7.975, 11.636], [8.001, 0.454, 5.766], [0.483, 0.132, 5.968], [3.167, 1.306, 5.788], [6.786, 10.088, 5.028], [8.024, 4.979, 6.178], [3.292, 4.94, 11.279], [10.26, 6.104, 10.473], [5.35, 2.734, 11.24], [7.524, 7.674, 7.043], [7.779, 2.079, 5.587], [0.487, 0.898, 7.414], [6.793, 8.664, 9.353], [2.341, 6.74, 14.624], [7.997, 10.326, 7.295], [5.934, 3.531, 6.569], [3.774, 6.914, 5.998], [8.057, 2.86, 9.526], [2.355, 2.298, 10.88], [6.716, 8.944, 13.861], [7.532, 3.424, 6.511], [4.763, 4.274, 11.091], [3.947, 5.738, 8.75], [5.308, 9.598, 5.638], [4.627, 8.132, 5.287], [0.841, 7.464, 6.39], [4.285, 0.281, 5.221], [6.523, 2.449, 10.081], [9.278, 1.89, 12.679], [1.634, 10.196, 9.334], [10.011, 1.3, 11.403], [4.343, 5.45, 5.534], [10.298, 6.857, 9.032], [8.793, 5.558, 11.048], [8.308, 4.294, 10.184], [3.237, 6.029, 12.459], [5.899, 2.606, 12.75], [2.849, 5.682, 9.907], [0.227, 6.578, 18.113], [1.712, 0.873, 5.156], [3.678, 5.946, 14.056], [5.465, 6.638, 18.253], [3.779, 3.058, 21.966], [8.104, 6.616, 16.026], [0.25, 3.053, 18.362], [8.979, 8.304, 23.92], [1.42, 4.795, 18.716], [10.276, 3.053, 23.548], [2.365, 8.306, 22.448], [5.028, 3.054, 23.55], [6.5, 10.054, 22.158], [9.228, 10.058, 19.858], [7.902, 1.281, 20.277], [9.028, 6.553, 21.962], [1.446, 8.322, 18.725], [8.979, 1.306, 23.92], [10.276, 6.553, 23.548], [10.277, 10.053, 23.549], [7.613, 1.304, 22.445], [1.334, 1.303, 18.684], [5.194, 8.321, 20.118], [3.998, 3.004, 19.872], [2.717, 10.101, 18.375], [9.028, 10.053, 21.963], [3.73, 8.307, 23.924], [6.567, 8.3, 18.534], [8.948, 5.156, 12.592], [3.73, 4.81, 23.924], [2.364, 4.807, 22.449], [4.181, 6.499, 19.842], [2.666, 6.583, 18.583], [0.92, 4.804, 23.97], [3.73, 1.307, 23.923], [8.98, 4.805, 23.921], [1.251, 6.556, 22.159], [10.383, 8.262, 20.057], [9.03, 3.054, 21.962], [6.173, 8.303, 23.968], [2.628, 1.301, 20.329], [6.501, 3.053, 22.16], [5.494, 2.936, 17.312], [5.027, 10.053, 23.549], [0.79, 6.639, 16.053], [10.383, 1.27, 20.107], [6.172, 1.304, 23.971], [1.66, 8.443, 16.657], [1.251, 3.054, 22.161], [1.251, 10.056, 22.16], [7.614, 4.804, 22.445], [3.744, 1.587, 15.17], [2.363, 1.305, 22.449], [9.228, 6.527, 19.809], [7.93, 9.948, 18.314], [7.613, 8.304, 22.445], [4.095, 10.046, 19.855], [7.898, 4.87, 20.229], [5.132, 4.628, 19.772], [3.779, 10.055, 21.965], [5.027, 6.553, 23.548], [6.5, 6.553, 22.158], [3.78, 6.557, 21.964], [10.406, 4.873, 20.07], [8.075, 6.607, 18.036], [0.922, 8.304, 23.972], [7.7, 2.587, 15.217], [7.984, 3.021, 18.272], [9.23, 3.055, 19.833], [2.654, 4.711, 20.348], [2.668, 8.428, 20.351], [0.922, 1.303, 23.972], [1.426, 8.374, 11.079], [6.172, 4.803, 23.97], [7.847, 8.211, 20.239], [3.881, 4.468, 14.635], [3.472, 10.225, 16.03], [5.249, 9.843, 18.083], [6.602, 4.738, 18.156], [6.84, 5.127, 15.936], [0.124, 10.054, 18.252], [1.461, 9.909, 14.411], [5.747, 2.926, 14.96], [6.937, 8.35, 16.322], [5.902, 0.285, 15.712], [1.7, 4.923, 16.67], [1.533, 1.052, 16.58], [6.699, 1.263, 18.056], [2.013, 8.58, 13.053], [10.431, 9.936, 16.006], [0.707, 3.081, 14.443], [2.745, 3.0, 18.286], [4.076, 9.149, 13.603], [2.208, 3.048, 15.78], [9.671, 5.401, 15.53], [9.762, 7.906, 15.558], [3.939, 1.845, 11.012], [5.158, 1.358, 19.762], [9.211, 3.581, 14.052]]}, "structure_after_r2SCAN": {"cell_angstrom": [10.5, 10.5, 29.0], "elements": "O Si O Si O O O O O O Si O Si O O O O Si O Si O O O Si O O Si O O O O Si Si Si O O Si O Si O O O O O O O Si Si Si O Si O Si Si O Si O O O O Si O Si Si O O O O O O Si O O Hf O O Hf Hf Hf Hf O Hf O O Hf O Hf Hf Hf Hf O Hf O O O Hf O O Hf Hf O O O O O O O O O O O Hf Hf O O O O O Hf O Hf Hf O Hf Hf O O O Hf O O O O O O O Hf O O O O O O O Ce O Lu O O O Ce O O O O Ce Ce Lu O O O Ce O O O O Ce", "tags": "01110011101001001010010001100110000011100011000111010000011110111111101121121222211212222111122112211222212212121121222121121112222112111112121111111111111111111111111", "positions_angstrom": [[3.092, 1.121, 7.394], [0.529, 9.349, 10.215], [5.359, 6.31, 9.504], [6.376, 7.349, 10.255], [2.183, 6.984, 5.602], [3.866, 6.94, 7.643], [1.972, 2.281, 9.316], [10.069, 8.401, 9.324], [1.244, 1.413, 11.58], [9.058, 6.115, 8.312], [5.914, 8.084, 13.206], [5.565, 9.463, 7.235], [1.804, 0.98, 8.359], [5.667, 6.605, 13.894], [3.583, 2.873, 5.58], [0.832, 9.074, 6.241], [9.418, 1.904, 9.969], [8.568, 6.41, 6.801], [2.459, 3.635, 11.611], [7.041, 9.083, 7.797], [3.903, 4.361, 7.876], [10.006, 10.202, 11.124], [1.005, 6.893, 7.914], [4.42, 4.039, 6.362], [9.868, 6.897, 5.912], [7.696, 6.645, 10.858], [7.676, 9.496, 15.06], [9.535, 0.22, 5.233], [8.294, 2.97, 7.862], [9.11, 10.168, 15.121], [5.62, 7.986, 11.596], [8.001, 0.454, 5.766], [0.483, 0.132, 5.968], [3.167, 1.306, 5.788], [6.786, 10.088, 5.028], [8.024, 4.979, 6.178], [3.536, 4.753, 11.202], [10.282, 5.998, 10.446], [5.468, 2.478, 11.085], [7.524, 7.674, 7.043], [7.779, 2.079, 5.587], [0.487, 0.898, 7.414], [6.836, 8.642, 9.347], [3.011, 6.603, 14.498], [7.997, 10.326, 7.295], [5.934, 3.531, 6.569], [3.774, 6.914, 5.998], [8.137, 2.799, 9.502], [2.459, 2.185, 10.864], [7.315, 8.765, 13.6], [7.532, 3.424, 6.511], [4.932, 4.022, 10.843], [3.947, 5.738, 8.75], [5.308, 9.598, 5.638], [4.627, 8.132, 5.287], [0.841, 7.464, 6.39], [4.285, 0.281, 5.221], [6.645, 2.202, 9.954], [9.37, 2.0, 12.575], [1.632, 10.181, 9.329], [10.095, 1.31, 11.348], [4.343, 5.45, 5.534], [10.309, 6.82, 9.044], [8.825, 5.476, 11.076], [8.26, 4.218, 10.24], [3.752, 5.85, 12.354], [6.038, 2.326, 12.575], [2.908, 5.586, 9.952], [0.888, 6.395, 17.9], [1.712, 0.873, 5.156], [4.28, 5.732, 13.927], [6.112, 6.424, 17.963], [4.47, 2.833, 21.706], [8.774, 6.465, 15.775], [0.902, 2.827, 18.076], [9.67, 8.08, 23.66], [2.091, 4.57, 18.473], [10.967, 2.829, 23.289], [3.056, 8.081, 22.188], [5.719, 2.829, 23.29], [7.191, 9.829, 21.898], [9.871, 9.842, 19.603], [8.571, 1.068, 19.997], [9.719, 6.328, 21.703], [2.091, 8.121, 18.526], [9.67, 1.082, 23.66], [10.967, 6.328, 23.288], [10.968, 9.828, 23.289], [8.304, 1.079, 22.185], [1.987, 1.089, 18.47], [5.88, 8.102, 19.86], [4.682, 2.791, 19.596], [3.363, 9.901, 18.172], [9.719, 9.828, 21.703], [4.421, 8.082, 23.664], [7.218, 8.083, 18.282], [9.037, 5.136, 12.629], [4.421, 4.586, 23.664], [3.055, 4.582, 22.189], [4.837, 6.28, 19.572], [3.32, 6.373, 18.303], [1.611, 4.579, 23.711], [4.421, 1.082, 23.663], [9.67, 4.581, 23.661], [1.942, 6.331, 21.9], [11.055, 8.055, 19.849], [9.721, 2.829, 21.702], [6.864, 8.078, 23.708], [3.311, 1.095, 20.074], [7.192, 2.829, 21.9], [6.102, 2.737, 17.154], [5.718, 9.828, 23.29], [1.468, 6.474, 15.886], [11.053, 1.057, 19.871], [6.863, 1.079, 23.711], [2.343, 8.301, 16.442], [1.941, 2.829, 21.901], [1.942, 9.831, 21.9], [8.305, 4.579, 22.185], [4.301, 1.361, 15.068], [3.054, 1.08, 22.189], [9.897, 6.315, 19.564], [8.565, 9.73, 18.048], [8.304, 8.08, 22.185], [4.781, 9.832, 19.625], [8.573, 4.66, 19.948], [5.811, 4.42, 19.515], [4.47, 9.83, 21.705], [5.718, 6.328, 23.289], [7.191, 6.329, 21.898], [4.47, 6.332, 21.704], [11.084, 4.651, 19.808], [8.731, 6.419, 17.773], [1.612, 8.079, 23.712], [8.128, 2.254, 15.164], [8.666, 2.82, 18.003], [9.902, 2.845, 19.572], [3.346, 4.498, 20.074], [3.362, 8.192, 20.091], [1.612, 1.078, 23.713], [1.471, 8.412, 11.157], [6.863, 4.578, 23.711], [8.52, 7.993, 19.973], [4.426, 4.241, 14.465], [4.111, 9.951, 15.948], [5.861, 9.606, 17.802], [7.285, 4.528, 17.91], [7.659, 4.871, 15.615], [0.76, 9.832, 18.02], [2.008, 9.609, 14.075], [6.192, 2.561, 14.765], [7.554, 8.151, 16.042], [6.508, 0.065, 15.475], [2.318, 4.709, 16.42], [2.161, 0.764, 16.355], [7.372, 1.074, 17.801], [2.746, 8.36, 12.778], [11.055, 9.746, 15.758], [0.983, 2.71, 14.425], [3.374, 2.774, 18.03], [4.678, 8.98, 13.81], [2.64, 2.795, 15.533], [10.38, 5.262, 15.3], [10.425, 7.73, 15.402], [4.016, 1.626, 10.924], [5.836, 1.128, 19.502], [9.528, 3.536, 14.098]]}, "run_times": ["melt and quench of 2 cells with the learned potential PET-MAD, 64 runs (167 atoms): 2,022 to 11,481 s each on 4 vCPUs (AMD EPYC, Intel Xeon).", "r²SCAN relaxation, 128 runs (167 atoms): 419 to 11,751 s each on 16 vCPUs (AMD EPYC, Intel Xeon).", "HSE06 single point, 4 runs (167 atoms): 603 to 1,278 s each on 16 vCPUs (AMD EPYC, Intel Xeon)."]}